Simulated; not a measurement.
{"formula": "SrNiO3", "space_group": "P6_3mc", "property": "Seebeck coefficient against doping and temperature", "of": {"carriers": "holes"}, "method": {"name": "Boltzmann equation at a constant relaxation time, on r²SCAN+U's bands with spin–orbit coupling", "program": "The DFT code and BoltzTraP2 26.3.1", "known_error": "In our only tests with gaps over 1 eV in r²SCAN, on three oxides and TiCoSb, whose gaps reach 2.2 eV, it fell short of all 14 measured coefficients, typically by a third."}, "notes": ["BoltzTraP2 interpolated the bands from 109 k-points that symmetry leaves distinct, and misses further points near the edges by about 2 meV.", "Each mass is that of one parabolic band with as many holes and the same conductivity or Seebeck coefficient.", "The values without an axis are for grains of all orientations side by side.", "While one sign of carrier conducts, the coefficient depends on how the relaxation time changes with energy, and not on its length. The second set of values has scattering in proportion to the density of states, which in doped crystals missed measurements by more, nearly always falling short, and sometimes had the wrong sign.", "Doping only moves the Fermi level in the static crystal's bands, which is crude at 10²¹ per cm³. Phonon drag and polarons are left out, and whether the crystal can be so doped or so heated isn't calculated.", "The remaining notes are on the crystal's structure and ground state.", "In a compound of low-spin Fe, Co or Ni without moments, the gap in r²SCAN+U can be too wide as well as too narrow."], "caution": "Some of these results are doubtful; see the notes after them.", "structure": {"cell": {"a": 5.386, "c": 4.765}, "sites": [["Sr", "2b", "1/3", "2/3", 0], ["Ni", "2a", 0, 0, 0.1888], ["O", "6c", 0.1532, 0.8468, 0.4371]], "relaxed_in": "r²SCAN+U (U = 2.4 eV on Ni)", "starting_structure": "a calculated one from the Alexandria database"}, "values": {"net_doping_per_cm3": [1e+18, 1e+19, 1e+20, 1e+21], "seebeck_coefficient_microvolt_per_K": {"300 K": [578, 380, 192, 50], "600 K": [667, 469, 274, 109], "900 K": [744, 546, 350, 179]}, "seebeck_coefficient_with_scattering_by_density_of_states_microvolt_per_K": {"300 K": [526, 330, 150, 16], "600 K": [613, 415, 221, 45], "900 K": [671, 472, 276, 91]}, "seebeck_coefficient_by_axis_microvolt_per_K": {"a": {"300 K": [577, 379, 191, 47], "600 K": [664, 467, 272, 106], "900 K": [742, 544, 348, 178]}, "c": {"300 K": [581, 384, 195, 58], "600 K": [675, 477, 283, 117], "900 K": [750, 552, 356, 182]}}, "conductivity_over_relaxation_time_1e18_per_ohm_m_s": {"300 K": [0.015, 0.15, 1.5, 13], "600 K": [0.013, 0.13, 1.3, 10], "900 K": [0.0094, 0.094, 0.92, 7.5]}, "conductivity_over_relaxation_time_by_axis_1e18_per_ohm_m_s": {"a": {"300 K": [0.017, 0.17, 1.7, 14], "600 K": [0.015, 0.15, 1.5, 11], "900 K": [0.011, 0.11, 1.0, 8.4]}, "c": {"300 K": [0.0098, 0.098, 0.98, 9.4], "600 K": [0.0091, 0.091, 0.9, 7.7], "900 K": [0.0068, 0.068, 0.67, 5.6]}}, "undoped_seebeck_coefficient_microvolt_per_K": {"900 K": 145}, "undoped_seebeck_coefficient_with_scattering_by_density_of_states_microvolt_per_K": {"900 K": 807}, "undoped_seebeck_coefficient_by_axis_microvolt_per_K": {"a": {"900 K": 376}, "c": {"900 K": -281}}, "undoped_conductivity_over_relaxation_time_1e18_per_ohm_m_s": {"900 K": 0.0002}, "undoped_conductivity_over_relaxation_time_by_axis_1e18_per_ohm_m_s": {"a": {"900 K": 0.0002}, "c": {"900 K": 0.00022}}, "undoped_carriers_of_each_sign_per_cm3": {"900 K": 1.3e+16}, "fermi_level_below_the_valence_band_top_eV": {"300 K": [-0.11, -0.05, 0.02, 0.18], "600 K": [-0.28, -0.16, -0.03, 0.14], "900 K": [-0.48, -0.3, -0.12, 0.08]}, "conductivity_mass_in_electron_masses": {"300 K": [1.9, 1.9, 1.9, 2.2], "600 K": [2.2, 2.2, 2.2, 2.8], "900 K": [3.0, 3.0, 3.1, 3.8]}, "seebeck_mass_in_electron_masses": {"300 K": [1.9, 1.9, 1.9, 1.7], "600 K": [1.9, 1.9, 1.9, 2.0], "900 K": [2.3, 2.3, 2.3, 2.7]}, "highest_power_factor_over_relaxation_time_1e10_W_per_m_K2_s": {"300 K": 5.8, "600 K": 13, "900 K": 24}, "doping_at_that_power_factor_per_cm3": {"300 K": 2e+20, "600 K": 5e+20, "900 K": 1e+21}, "seebeck_coefficient_at_that_power_factor_microvolt_per_K": {"300 K": 139, "600 K": 156, "900 K": 179}, "gap_of_these_bands_eV": 1.78}, "ground_state": {"method": "r²SCAN+U", "program": "dft", "energy_above_hull_meV_per_atom": 16, "magnetic_order": "none"}, "notes_on_the_results": {"notes": ["The bands have a gap of 1.78 eV, against a gap of 1.78 eV without spin–orbit coupling.", "Within 0.3 eV of their top, the valence bands have maxima at Γ (one valley).", "The undoped values hang on the gap, and the coefficient above all on the assumption that electrons and holes have the same relaxation time. At 900 K they hold only for a perfect crystal, since a real one's defects can outnumber so few carriers. At 900 K the coefficient can be tens of μV/K off, since the sums count no state over 18 kT from the Fermi level. At 300 and 600 K the gap is too wide for the sums to give them.", "The highest power factor is sought among the dopings of 10¹⁷ to 10²¹ per cm³ that give the coefficient the carriers' own sign, and leave the Fermi level within 0.5 eV of the gap. At 900 K it is still rising at one of those limits.", "The remaining notes are on the crystal's structure and ground state.", "The crystal lies 16 meV per atom above another structure of this formula, one from our own calculations in space group Pnma."]}, "run_times": {"this_property": ["r²SCAN+U+SOC single point with band energies, 3 runs (10 atoms, 5×5×5 k-mesh): from 10 s (bands at 21 k-points) to 18 s (bands at 88 k-points) on 16 vCPUs (AMD EPYC), summing to 42 s.", "BoltzTraP2, band interpolation and Boltzmann transport (10 atoms, 24 bands, 109 irreducible k-points): 8 s on 4 vCPUs (AMD EPYC).", "BoltzTraP2, band interpolation and search for valleys (10 atoms, 24 bands, 109 irreducible k-points): 4 s on 4 vCPUs (AMD EPYC).", "Together these used 12 vCPU-minutes."]}}